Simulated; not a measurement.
{"formula": "FeAlO4", "space_group": "I4_1md", "property": "band gap", "method": {"name": "HSE06, without phonons or spin–orbit coupling", "program": "dft", "known_error": "In our tests on 44 magnetic insulators of 3d metals, HSE06 missed the measured gap, mostly an edge of absorption, by 0.7 eV on average, and was usually too wide."}, "notes": ["Whether the gap is direct is judged in the zone of the magnetic cell, which is twice as large as the crystal's primitive cell and folds its bands.", "HSE06 can hold up moments and open a false gap in a compound that is really a metal, as many with one d electron or a mixed valence are.", "The remaining notes are on the crystal's structure and ground state.", "A non-collinear magnetic order, of which none was calculated, may be lower.", "r²SCAN+U can choose the wrong magnetic order, or give one to a crystal that really has none."], "caution": "The crystal's structure or ground state is in some doubt; see the notes after the results.", "values": {"band_gap_eV": 0.51, "gap_type": "direct", "least_direct_gap_eV": 0.51, "sizes_of_the_largest_moments_within_atomic_spheres_μB": {"Fe": 2.58}}, "structure": {"cell": {"a": 6.189, "c": 5.661}, "sites": [["Fe", "4a", 0, 0, 0], ["Al", "4a", 0, 0, 0.4823], ["O", "8b", 0, 0.304, 0.4842], ["O", "8b", 0, 0.3082, 0.9932]], "relaxed_in": "r²SCAN+U (U = 2.5 eV on Fe)", "starting_structure": "a calculated one from the Alexandria database"}, "ground_state": {"method": "r²SCAN+U", "program": "dft", "energy_above_hull_meV_per_atom": 198, "band_gap_eV": 0.0, "magnetic_order": "antiferromagnetic"}, "notes_on_the_results": {"notes": ["The structure was relaxed as a metal's, since r²SCAN+U leaves it no gap.", "The remaining notes are on the crystal's structure and ground state.", "The crystal comes out as a metal with its U, which suits insulators: a U favours moments, and an order of charges or orbitals that would open a gap can be missed."]}, "run_times": {"this_property": ["HSE06 single point with band energies, 3 runs (24 atoms, 90 k-points, spin-polarised): from 1.7 min (bands at 5 k-points) to 1.9 min (bands at 12 k-points) on 16 vCPUs (AMD EPYC), summing to 5.5 min.", "PBEsol+U single point, 6 runs (24 atoms, 3×3×3 k-mesh, spin-polarised): 7 to 13 s each on 4 vCPUs (AMD EPYC), summing to 63 s.", "PBEsol+U search for the lowest filling of the orbitals (24 atoms, 3×3×3 k-mesh, spin-polarised, light settings): 20 s on 4 vCPUs (AMD EPYC).", "Together these used 93 vCPU-minutes."]}}